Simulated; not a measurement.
{"formula": "C20H20Cl4CuN14", "space_group": "P-1", "property": "refractive index and optical absorption", "method": {"name": "r²SCAN+rVV10 by independent particles, moved to HSE06's gap, without excitons, local fields, phonons or spin–orbit coupling", "program": "dft", "known_error": "We have no test on magnets, and in our tests on 54 other crystals with direct gaps over 1.2 eV, it missed the refractive index measured below the gap by 3% on average."}, "notes": ["In a magnet one shift for all transitions is crude, and those within an ion's own shell, which colour many such crystals, are missing. Local fields, which are strong in a molecule or a molecular ion, would lower the index most along its bonds, and can halve the birefringence.", "The onsets share the error of HSE06's gap. In our tests on 44 magnetic insulators of 3d metals, HSE06 missed the measured gap, mostly an edge of absorption, by 0.7 eV on average, and was usually too wide.", "Coordinates of k are in the reciprocal axes of the conventional cell.", "The remaining notes are on the crystal's structure and ground state.", "Without a U, the gap in r²SCAN+rVV10 of a compound with moments on an open d shell can be several times too narrow.", "r²SCAN+rVV10 can choose the wrong magnetic order, or give one to a crystal that really has none."], "caution": "The crystal's structure or ground state is in some doubt; see the notes after the results.", "structure": {"cell": {"a": 8.109, "b": 8.634, "c": 10.197, "alpha": 83.22, "beta": 67.47, "gamma": 80.01}, "sites": [["Cu", "1a", 0, 0, 0], ["C", "2i", 0.0109, 0.9749, 0.6816], ["C", "2i", 0.099, 0.3068, 0.8958], ["C", "2i", 0.1875, 0.4369, 0.8704], ["C", "2i", 0.2366, 0.517, 0.3159], ["C", "2i", 0.249, 0.1802, 0.0398], ["C", "2i", 0.284, 0.0375, 0.1304], ["C", "2i", 0.2615, 0.3904, 0.4145], ["C", "2i", 0.2948, 0.8516, 0.4921], ["C", "2i", 0.3119, 0.4368, 0.9333], ["C", "2i", 0.3429, 0.3068, 0.0186], ["N", "2i", 0.0225, 0.8213, 0.6608], ["N", "2i", 0.127, 0.9593, 0.2078], ["N", "2i", 0.1243, 0.0726, 0.5923], ["N", "2i", 0.1294, 0.181, 0.9782], ["N", "2i", 0.1715, 0.758, 0.5634], ["N", "2i", 0.2195, 0.6201, 0.2372], ["N", "2i", 0.2705, 0.0083, 0.495], ["H", "2i", -0.0026, 0.3038, 0.852], ["H", "2i", 0.151, 0.8388, 0.2149], ["H", "2i", 0.1561, 0.5375, 0.8054], ["H", "2i", 0.143, 0.3295, 0.4601], ["H", "2i", 0.2828, 0.4396, 0.4996], ["H", "2i", 0.3423, 0.071, 0.2019], ["H", "2i", 0.3793, 0.5389, 0.9183], ["H", "2i", 0.382, 0.9494, 0.0615], ["H", "2i", 0.3782, 0.3047, 0.3613], ["H", "2i", 0.4385, 0.3009, 0.0703], ["Cl", "2i", 0.2675, 0.8583, 0.857], ["Cl", "2i", 0.494, 0.7681, 0.3715]], "relaxed_in": "r²SCAN+rVV10", "starting_structure": "a measured one from the Crystallography Open Database"}, "values": {"refractive_index_at_long_wavelengths": 1.75, "electronic_permittivity": 3.06, "refractive_index_at_589_nm": 1.79, "refractive_index_at_589_nm_by_polarisation": {"at 24° from c": 1.69, "at 47° from a": 1.83, "at 23° from b": 1.85}, "birefringence_at_long_wavelengths": 0.145, "birefringence_at_589_nm": 0.163, "abbe_number": 22, "onset_of_direct_absorption_at_1_per_μm_eV": 3.3, "onset_above_band_gap_eV": 0.43, "onset_of_direct_absorption_at_10_per_μm_eV": 4.76, "direct_absorption_at_589_nm_per_μm": 0, "efficiency_of_an_ideal_solar_cell_0.5_μm_thick_by_direct_absorption_percent": 1.9}, "ground_state": {"method": "r²SCAN+rVV10", "program": "dft", "energy_above_hull_meV_per_atom": 352, "magnetic_order": "ferromagnetic", "kind_of_order_is_decided_in_this_method": false}, "notes_on_the_results": {"notes": ["Every transition is moved up by 1.43 eV, which makes the least direct gap 2.87 eV, as in HSE06. That is also its band gap.", "The transition across r²SCAN+rVV10's least direct gap, at the zone-boundary point k = (0, 0.5, 0.5), is forbidden or nearly so: its Kane energy 2|p|²/m is under 0.01 eV. The first transition at that point whose mean Kane energy is 1 eV or more lies 2.23 eV higher.", "Direct absorption that is under 1 per μm, but can still matter in a thick piece, begins at the least direct gap of 2.87 eV.", "Some polarisation reaches 1 per μm at 3.27 eV, and each has done so by 3.92 eV. But they don't all reach it at once until 4.85 eV.", "Up to 10 eV, the mean ε₂, smoothed by 0.1 eV, has 7 peaks, of which the lowest in energy and the most prominent are 0.33 at 3.5 eV, 3.0 at 5.9 eV, 2.5 at 6.8 eV and 3.6 at 9.7 eV.", "Sunlight (AM1.5G) offers 2.6 mA/cm² above the band gap of 2.87 eV, of which a film 500 nm thick on a mirror, with no reflection at its front, absorbs 0.8. With only the radiative loss of a perfect absorber with that gap, a film's efficiency would be 1.9%.", "The remaining notes are on the crystal's structure and ground state.", "The magnetic order is undecided, since the lowest states are too close to rank with confidence. The spins lie 8.1 Å or more apart and hardly couple, so they would be paramagnetic at all but the lowest temperatures."]}, "run_times": {"this_property": ["HSE06 single point with band energies (59 atoms, 12 k-points, bands at 6 k-points, spin-polarised): 75 s on 32 vCPUs (Intel Xeon).", "r²SCAN+rVV10 single point with independent-particle optics (59 atoms, 72 k-points, 260 bands, k·p interpolation between the k-points, spin-polarised): 7.2 min on 16 vCPUs (Intel Xeon).", "r²SCAN+rVV10 single point with independent-particle optics (59 atoms, 72 k-points, 1 k-point for the optics, 72 empty bands, spin-polarised): 4.0 min on 16 vCPUs (Intel Xeon).", "Together these used 3.7 vCPU-hours."]}}